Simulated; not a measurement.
{"formula": "MgHgS2", "space_group": "R3m", "property": "orbital make-up of the electronic states", "method": {"name": "r²SCAN, with Löwdin's projections of the states", "program": "our DFT code", "known_error": "In our tests on 61 crystals, our DFT code and VASP agreed within 0.05 eV on a centre and 1 point on a share nine times in ten, but another choice of orbitals often changes a share by 10 to 60% of itself, and typically moves a centre by 0.1 eV, or by 0.3 for an early metal's d and 0.7 for a metal's p."}, "notes": ["Our DFT code projects the states on free atoms' orbitals, made orthogonal by Löwdin's method, and our own script averages over energy, so counts and shares are approximate.", "A shell's centre is the mean energy of the middle 80% of its filled states, over all its element's atoms, and its marks are the means around their 10% and 90% points. Its count includes its share of the bonds, so a formally empty shell has one too.", "Energies are from the valence-band top, and states are counted down to −17 eV. A shell may have gaps between its marks, so its centre is a mean and needn't be a level. Weight in a distant band can pull a mark far out, and the centre too.", "The shares of the highest filled and the lowest empty state are means over any states that are degenerate with them. Those within 0.3 eV can differ, since a flatter band nearby can outweigh that state.", "These states are calculated without spin–orbit coupling, which would split Hg 5d."], "caution": "Some of these results are doubtful; see the notes after them.", "values": {"filled_shells": {"Hg 5d": {"electrons_per_atom": 10.0, "centre_eV": -6.19, "lower_mark_eV": -6.6, "upper_mark_eV": -4.5}, "S 3p": {"electrons_per_atom": 5.2, "centre_eV": -2.28, "lower_mark_eV": -5.2, "upper_mark_eV": -0.8}}, "shares_within_0.3_eV_of_the_valence_band_top_percent": {"S 3p": 85, "Hg 5d": 12, "the rest": 3}, "shares_within_0.3_eV_of_the_conduction_band_bottom_percent": {"S 3p": 19, "Hg 5d": 1, "the rest": 80}, "shares_of_the_highest_filled_state_percent": {"S 3p": 86, "Hg 5d": 13, "the rest": 2}, "shares_of_the_lowest_empty_state_percent": {"S 3p": 12, "the rest": 88}}, "structure": {"cell": {"a": 4.107, "c": 19.958}, "sites": [["Mg", "3a", 0, 0, 0], ["Hg", "3a", 0, 0, 0.4967], ["S", "3a", 0, 0, 0.3685], ["S", "3a", 0, 0, 0.8772]], "relaxed_in": "r²SCAN", "starting_structure": "a calculated one from the Alexandria database"}, "ground_state": {"method": "r²SCAN", "program": "our DFT code", "energy_above_hull_meV_per_atom": 40, "magnetic_order": "none"}, "notes_on_the_results": {"notes": ["The rest of the states lies in shells that aren't named, such as most elements' outer s, or in no orbital, as between the atoms. At the conduction-band bottom it is so large that the named shells are a poor description. Most metals' empty p shells aren't projected on, so their neighbours' counts and shares take in part of that weight.", "The remaining notes are on the crystal's structure and ground state.", "Another structure of this formula, one from Alexandria in space group Pna2_1, lies 5 meV per atom below the crystal.", "Without spin–orbit coupling, a narrow gap in r²SCAN of a compound of Sb, Te, Hg or Tl can be too wide as well as too narrow."]}, "run_times": {"this_property": ["Our DFT code, r²SCAN single point with density of states (4 atoms, 7×7×7 k-mesh, 16×16×16 k-mesh for the density of states): 30 s on 4 vCPUs (AMD EPYC)."]}}